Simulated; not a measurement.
{"formula": "Ti4ZnAlN2", "space_group": "P-6m2", "property": "relaxed structure and formation energy", "method": {"name": "r²SCAN", "program": "dft", "known_error": "On compounds other than oxides and halides in our tests, it missed measured formation enthalpies by 0.06 eV per atom and volumes by 1.6% on average. Its competing phases and elements may have used any of our builds. Put on one zero, their energies agreed within 0.13 meV per atom in nine of ten, but about one magnetic run in fifty ended in another state."}, "notes": ["A learned potential took the relaxation's first steps, and DFT finished it. No distortion of lower symmetry was looked for, except any that an order of spins or orbitals brings, so the crystal may be unstable against one.", "The hull is built from a list of measured and predicted phases of these elements, in the same method. Most of those were relaxed by a learned potential and then loosely by DFT, which in a few left the potential's cell as it was.", "In our tests the cohesive energies of 22 transition metals missed by 0.4 eV per atom on average, and a compound carries its elements' errors in proportion.", "The states at the Fermi level are averaged over about 0.1 eV.", "A label such as Ti1 counts that element's sites, in the structure's order.", "Our list of phases has no other structure of this formula, so none was compared."], "structure": {"cell": {"a": 2.987, "c": 13.471}, "sites": [["Ti", "2g", 0, 0, 0.3343], ["Ti", "2h", "1/3", "2/3", 0.1636], ["Zn", "1a", 0, 0, 0], ["Al", "1d", "1/3", "2/3", 0.5], ["N", "2i", "2/3", "1/3", 0.2472]], "relaxed_in": "r²SCAN", "before_relaxation": {"source": "a calculated one from the Open Quantum Materials Database", "space_group": "P-6m2", "cell": {"a": 2.999, "c": 13.45}, "sites": [["Ti", "2g", 0, 0, 0.3358], ["Ti", "2h", "1/3", "2/3", 0.1641], ["Zn", "1a", 0, 0, 0], ["Al", "1d", "1/3", "2/3", 0.5], ["N", "2i", "2/3", "1/3", 0.2487]]}}, "values": {"formation_energy_eV_per_atom": -1.217, "energy_above_hull_meV_per_atom": 15, "cohesive_energy_eV_per_atom": 5.39, "band_gap_eV": 0.0, "states_at_fermi_level_per_eV_per_atom": 0.38, "unenhanced_sommerfeld_coefficient_mJ_per_K2_per_mol_of_atoms": 0.88, "density_g_per_cm3": 4.97, "volume_Å3_per_atom": 13.01, "magnetic_order": "none", "dimensions_of_bonding": 3, "is_polar": false, "nearest_neighbours_Å": {"Ti–N": 2.06, "Ti–Zn": 2.8, "Ti–Al": 2.82}, "neighbours": {"Ti1": "3 N at 2.09 Å, 3 Al at 2.82 Å and 9 Ti (3 at 2.87 and 6 at 2.99 Å)", "Ti2": "3 N at 2.06 Å, 3 Zn at 2.80 Å and 9 Ti (3 at 2.87 and 6 at 2.99 Å)", "Zn": "6 Ti at 2.80 Å and 6 Zn at 2.99 Å [anticuboctahedron]", "Al": "6 Ti at 2.82 Å and 6 Al at 2.99 Å [anticuboctahedron]", "N": "6 Ti (3 at 2.06 and 3 at 2.09 Å) [NTi₆ octahedron]"}, "lowest_mixture_of_other_formulas": [{"formula": "Ti2AlN", "space_group": "P6_3/mmc", "share_of_atoms": 0.5, "formation_energy_eV_per_atom": -1.288, "structure_is_from": "the Materials Project"}, {"formula": "Ti2ZnN", "space_group": "Cmcm", "share_of_atoms": 0.5, "formation_energy_eV_per_atom": -1.177, "structure_is_from": "the Materials Project"}], "energy_above_that_mixture_meV_per_atom": 15}, "notes_on_the_results": {"notes": ["Through its 3 N, each Ti shares edges with 3 Ti, and corners with 9 Ti (Ti–N–Ti 91 to 179°). That count leaves out Zn and Al.", "The formation energy is relative to ω-Ti (lower in r²SCAN than its usual form), hcp Zn, fcc Al and N₂ molecules.", "No lower state came from starting with parallel or opposed spins."]}, "run_times": {"relaxation_and_ground_state": ["The learned potential PET-MAD, first guess at the structure, which DFT may not use (8 atoms): 13 s on 4 vCPUs (AMD EPYC).", "r²SCAN single point, 9 runs: from 9 s (8 atoms, 432 k-points, light settings) to 39 s (16 atoms, 288 k-points, spin-polarised, light settings) on 4 vCPUs (AMD EPYC), summing to 2.4 min.", "r²SCAN single point, 2 runs (16 atoms, 288 k-points, spin-polarised, light settings): 21 to 22 s each on 16 vCPUs (AMD EPYC).", "r²SCAN relaxation (8 atoms, 441 k-points, 7 steps): 20 s on 4 vCPUs (AMD EPYC).", "r²SCAN relaxation (8 atoms, 1,156 k-points, 4 steps): 11 s on 16 vCPUs (AMD EPYC).", "r²SCAN single point with band energies (8 atoms, 507 k-points, bands at 174 k-points): 20 s on 4 vCPUs (AMD EPYC).", "Together these used 27 vCPU-minutes."]}}